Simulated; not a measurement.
{"formula": "Tc3Se4I", "space_group": "P2_1/c", "property": "electric field gradients and quadrupole couplings", "method": {"name": "r²SCAN+rVV10", "program": "dft", "known_error": "In our tests on 74 crystals, 83 quadrupole couplings of various elements lay typically 10% from the measured ones, and within 25% four times in five, though small ones can be far off."}, "notes": ["The gradients are for atoms at rest. Vzz is the tensor's principal value of largest size. A coupling is the size of eQVzz/h, for the isotope's tabulated quadrupole moment Q (Stone, IAEA, INDC(NDS)-0833, 2021). A site's number counts its element's sites in the structure's order.", "Spin–orbit coupling is left out, which can move the gradients at and beside I. In our tests it moved some heavy elements' by next to nothing, and Bi's in Bi₂Se₃ by over half.", "The remaining notes are on the crystal's structure and ground state.", "With spin–orbit coupling a gap in r²SCAN+rVV10 is usually too narrow, so it needn't be nearer the real one than the gap without."], "caution": "Some of these results are doubtful; see the notes after them.", "structure": {"cell": {"a": 6.585, "b": 12.039, "c": 11.313, "beta": 115.6}, "sites": [["Tc", "4e", 0.0355, 0.1422, 0.4492], ["Tc", "4e", 0.0412, 0.0564, 0.6606], ["Tc", "4e", 0.3027, 0.5227, 0.0614], ["Se", "4e", 0.2215, 0.7102, 0.9584], ["Se", "4e", 0.2679, 0.0662, 0.3412], ["Se", "4e", 0.2996, 0.6029, 0.2634], ["Se", "4e", 0.3679, 0.1637, 0.6675], ["I", "4e", 0.112, 0.1335, 0.9084]], "relaxed_in": "r²SCAN+rVV10", "starting_structure": "a calculated one from the Materials Project"}, "values": {"sites": {"Tc1": {"Vzz_1e21_V_per_m2": 4.64, "asymmetry": 0.45, "isotope": "99Tc", "quadrupole_coupling_size_MHz": 14.5, "highest_NQR_line_MHz": 2.37}, "Tc2": {"Vzz_1e21_V_per_m2": 4.07, "asymmetry": 0.72, "isotope": "99Tc", "quadrupole_coupling_size_MHz": 12.7, "highest_NQR_line_MHz": 2.02}, "Tc3": {"Vzz_1e21_V_per_m2": -5.5, "asymmetry": 0.84, "isotope": "99Tc", "quadrupole_coupling_size_MHz": 17.1, "highest_NQR_line_MHz": 2.69}, "Se1": {"Vzz_1e21_V_per_m2": -2.18, "asymmetry": 0.35}, "Se2": {"Vzz_1e21_V_per_m2": 6.85, "asymmetry": 0.77}, "Se3": {"Vzz_1e21_V_per_m2": -2.91, "asymmetry": 0.97}, "Se4": {"Vzz_1e21_V_per_m2": 1.39, "asymmetry": 0.46}, "I": {"Vzz_1e21_V_per_m2": -51.5, "asymmetry": 0.94, "Vzz_axis": "at 90° to its shortest bond (to Tc)", "isotope": "127I", "quadrupole_coupling_size_MHz": 856, "highest_NQR_line_MHz": 229}}}, "ground_state": {"method": "r²SCAN+rVV10", "program": "dft", "energy_above_hull_meV_per_atom": 0, "magnetic_order": "none"}, "notes_on_the_results": {"notes": ["By Löwdin's projections, I's p orbital along the axis of Vzz holds 1.95 electrons, and the two across it 1.63 each on average. These counts move charge from anions to cations, so they compare only between sites with like neighbours, and to about 0.03 electron. In our tests such counts followed large changes of a gradient, but not always those of about 10%.", "Where the asymmetry is near 1, Vzz's sign and axis say little.", "The remaining notes are on the crystal's structure and ground state.", "The ground state's band edges weren't searched for again with spin–orbit coupling, so its gap with that may be too wide.", "At its size, the gap in r²SCAN+rVV10 is typically 20 to 40% too narrow, by our tests, and can be under half the real one."]}, "run_times": {"this_property": ["r²SCAN+rVV10 single point with electric field gradients (32 atoms, 63 k-points): 85 s on 16 vCPUs (Intel Xeon).", "r²SCAN+rVV10 single point (32 atoms, 63 k-points): 2.4 min on 16 vCPUs (Intel Xeon).", "Together these used 62 vCPU-minutes."]}}